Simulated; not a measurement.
{"formula": "C5H11MnNO6", "space_group": "Cc", "property": "Bader charges", "method": {"name": "r²SCAN+U+rVV10 (U = 1.7 eV on Mn), with Bader's analysis of the density", "program": "our DFT code", "known_error": "In our tests on over 100 crystals, our DFT code's and VASP's mean charges of an element differed by 0.01 e in the median, and by about 0.3 e at most, in perchlorates, where our DFT code's match a calculation with all the electrons."}, "notes": ["Sites are numbered by element in the order of the structure's list, and are given only where an element's atoms differ by 0.05 e or more.", "A Bader charge is not an oxidation state: in a salt it's usually smaller, and in an alloy it also counts how the atoms share the space.", "Our own script averages the atoms' charges, and gives any maximum of the density on a bond between two like atoms of a non-metal or metalloid to those atoms.", "The remaining notes are on the crystal's structure and ground state.", "In our tests on oxides of divalent Mn or Ni, the gap in r²SCAN with a U was mostly too narrow, by up to 1.8 eV.", "r²SCAN+U+rVV10 can choose the wrong magnetic order, or give one to a crystal that really has none."], "caution": "The crystal's structure or ground state is in some doubt; see the notes after the results.", "values": {"mean_charges_e": {"N": -1.15, "H": 0.15, "Mn": 1.61, "C": 1.13, "O": -1.3}, "charges_of_unlike_sites_e": {"H1": 0.07, "H2": 0.07, "H3": 0.07, "H4": 0.06, "H5": 0.06, "H6": 0.08, "H7": 0.08, "H8": 0.05, "H9": 0.08, "H10": 0.5, "H11": 0.51, "C1": 1.7, "C2": 0.28, "C3": 1.72, "C4": 1.7, "C5": 0.27}, "mean_basin_volumes_Å3": {"N": 11.1, "H": 5.7, "Mn": 10.1, "C": 7.3, "O": 16.4}}, "structure": {"cell": {"a": 14.338, "b": 8.313, "c": 8.728, "beta": 121.8}, "sites": [["N", "4a", 0.0039, 0.1976, 0.0073], ["H", "4a", 0.0116, 0.3926, 0.8612], ["H", "4a", 0.0631, 0.2072, 0.8339], ["H", "4a", 0.0535, 0.336, 0.5186], ["H", "4a", 0.114, 0.3622, 0.199], ["H", "4a", 0.1129, 0.1676, 0.2863], ["H", "4a", 0.1766, 0.1968, 0.1595], ["H", "4a", 0.2701, 0.0425, 1.0295], ["H", "4a", 0.2964, 0.4369, 0.4468], ["H", "4a", 0.4179, 0.2626, 0.2275], ["H", "4a", 0.4418, 0.2531, 0.5212], ["H", "4a", 0.4914, 0.4265, 0.49], ["Mn", "4a", 0.3025, 0.2514, 0.7679], ["C", "4a", 0.0544, 0.2031, 0.5201], ["C", "4a", 0.1094, 0.2331, 0.1755], ["C", "4a", 0.2655, 0.4752, 0.005], ["C", "4a", 0.3298, 0.0281, 0.514], ["C", "4a", 0.4984, 0.2368, 0.3451], ["O", "4a", 0.1448, 0.1317, 0.6037], ["O", "4a", 0.2515, 0.3331, 0.948], ["O", "4a", 0.2467, 0.4752, 0.622], ["O", "4a", 0.3572, 0.1644, 0.5899], ["O", "4a", 0.3663, 0.03, 0.9237], ["O", "4a", 0.4629, 0.3682, 0.9358]], "relaxed_in": "r²SCAN+U+rVV10 (U = 1.7 eV on Mn)", "starting_structure": "a measured one from the Crystallography Open Database"}, "ground_state": {"method": "r²SCAN+U+rVV10", "program": "our DFT code", "energy_above_hull_meV_per_atom": 120, "magnetic_order": "antiferromagnetic"}, "notes_on_the_results": {"notes": ["The remaining notes are on the crystal's structure and ground state.", "In rougher runs, whose k-points may differ, another magnetic order has nearly the lowest one's energy, and a gap in r²SCAN+U+rVV10 that is about 0.4 eV narrower."]}, "run_times": {"this_property": ["Our DFT code, r²SCAN+U+rVV10 single point with Bader charges (48 atoms, 96 k-points, spin-polarised): 91 s on 16 vCPUs (AMD EPYC)."]}}